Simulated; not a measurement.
{"formula": "KCu(CO3)F", "space_group": "Pmc2_1", "property": "band gap", "method": {"name": "HSE06, without phonons or spin–orbit coupling", "program": "dft", "known_error": "In our tests on nine magnetic oxides of copper, HSE06's gap was always wider than the measured one, by 1.4 eV on average."}, "notes": ["Whether the gap is direct is judged in the zone of the magnetic cell, which is twice as large as the crystal's primitive cell and folds its bands.", "Excitations within a partly filled d shell can absorb light far below this gap.", "The remaining notes are on the crystal's structure and ground state.", "r²SCAN can choose the wrong magnetic order, or give one to a crystal that really has none."], "values": {"band_gap_eV": 3.72, "gap_type": "indirect", "least_direct_gap_eV": 3.82, "sizes_of_the_largest_moments_within_atomic_spheres_μB": {"Cu": 0.77}}, "structure": {"cell": {"a": 3.967, "b": 5.055, "c": 8.967}, "sites": [["K", "2a", 0, 0.2074, 0], ["Cu", "2b", 0.5, 0.2924, 0.3453], ["C", "2b", 0.5, 0.2836, 0.6636], ["O", "2b", 0.5, 0.1477, 0.5417], ["O", "2b", 0.5, 0.1679, 0.7884], ["O", "2b", 0.5, 0.4599, 0.1539], ["F", "2a", 0, 0.3115, 0.3503]], "relaxed_in": "r²SCAN", "starting_structure": "a measured one from the Crystallography Open Database"}, "ground_state": {"method": "r²SCAN", "program": "dft", "energy_above_hull_meV_per_atom": 0, "band_gap_eV": 1.16, "magnetic_order": "antiferromagnetic"}, "run_times": {"this_property": ["HSE06 single point with band energies (28 atoms, 24 k-points, bands at 5 k-points, spin-polarised): 1.8 min on 16 vCPUs (AMD EPYC)."]}}